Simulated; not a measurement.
{"formula": "MnNi5Pt6", "space_group": "Cmmm", "property": "relaxed structure and formation energy", "method": {"name": "r²SCAN", "program": "our DFT code", "known_error": "On magnetic metals in our tests, it missed measured formation enthalpies by 0.08 eV per atom and volumes by 2% on average. Its competing phases and elements may have used any of our builds. Put on one zero, their energies agreed within 0.13 meV per atom in nine of ten, but about one magnetic run in fifty ended in another state."}, "notes": ["A learned potential took the relaxation's first steps, and DFT finished it. No distortion of lower symmetry was looked for, except any that an order of spins or orbitals brings, so the crystal may be unstable against one.", "The values with spin–orbit coupling rest on a further run, with no atom moved and the spins started along c. All the others leave it out. In our tests on six compounds, our DFT code and VASP differed by 0.01 eV per atom on average in the coupling's effect on the formation energy.", "The hull is built from a list of measured and predicted phases of these elements, in the same method. Most of those were relaxed by a learned potential and then loosely by DFT, which in a few left the potential's cell as it was.", "In our tests the cohesive energies of 22 transition metals missed by 0.4 eV per atom on average, and a compound carries its elements' errors in proportion.", "The states at the Fermi level are averaged over about 0.1 eV.", "A label such as Ni1 counts that element's sites, in the structure's order.", "The formation energy is relative to antiferromagnetic δ-Mn (lower in r²SCAN than its usual form), ferromagnetic fcc Ni and fcc Pt.", "Our list of phases has no other structure of this formula, so none was compared.", "r²SCAN can give a metal moments that are too large, or that the real one lacks, and can choose the wrong order."], "values": {"formation_energy_eV_per_atom": -0.233, "energy_above_hull_meV_per_atom": 13, "cohesive_energy_eV_per_atom": 5.28, "band_gap_eV": 0.0, "states_at_fermi_level_per_eV_per_atom": 0.88, "unenhanced_sommerfeld_coefficient_mJ_per_K2_per_mol_of_atoms": 2.08, "density_g_per_cm3": 15.7, "volume_Å3_per_atom": 13.39, "magnetic_order": "ferromagnetic", "kind_of_order_is_decided_in_this_method": true, "net_moment_μB_per_formula_unit": 10.66, "formation_energy_with_spin_orbit_eV_per_atom": -0.221, "band_gap_with_spin_orbit_eV": 0.0, "states_at_fermi_level_with_spin_orbit_per_eV_per_atom": 0.93, "dimensions_of_bonding": 3, "is_polar": false, "nearest_neighbours_Å": {"Ni–Pt": 2.6, "Mn–Pt": 2.66}, "neighbours": {"Mn": "8 Pt (4 at 2.66 and 4 at 2.68 Å) and 4 Ni at 2.72 Å [cuboctahedron]", "Ni1": "8 Pt (4 at 2.61 and 4 at 2.64 Å) and 4 Ni at 2.70 Å [cuboctahedron]", "Ni2": "8 Pt (2 at 2.64, 4 at 2.65 and 2 at 2.68 Å), 2 Ni at 2.71 Å and 2 Mn at 2.72 Å [cuboctahedron]", "Ni3": "8 Pt (2 at 2.60, 4 at 2.63 and 2 at 2.64 Å) and 4 Ni (2 at 2.70 and 2 at 2.74 Å) [cuboctahedron]", "Pt1": "6 Ni (2 at 2.60, 2 at 2.61 and 2 at 2.68 Å), 2 Mn at 2.68 Å and 4 Pt at 2.73 Å [cuboctahedron]", "Pt2": "7 Ni (2 at 2.63, 3 at 2.64 and 2 at 2.65 Å), 1 Mn at 2.66 Å and 4 Pt (2 at 2.70 and 2 at 2.73 Å) [cuboctahedron]"}, "shortest_distances_of_other_pairs_Å": {"Mn–Mn": 3.84}, "lowest_mixture_of_other_formulas": [{"formula": "MnPt3", "space_group": "Pm-3m", "share_of_atoms": 0.333, "formation_energy_eV_per_atom": -0.515, "structure_is_from": "the Materials Project"}, {"formula": "Ni3Pt", "space_group": "Pm-3m", "share_of_atoms": 0.333, "formation_energy_eV_per_atom": -0.09, "structure_is_from": "the Materials Project"}, {"formula": "NiPt", "space_group": "P4/mmm", "share_of_atoms": 0.333, "formation_energy_eV_per_atom": -0.132, "structure_is_from": "the Materials Project"}], "energy_above_that_mixture_meV_per_atom": 13}, "structure": {"cell": {"a": 3.843, "b": 11.513, "c": 7.261}, "sites": [["Mn", "2a", 0, 0, 0], ["Ni", "2d", 0, 0, 0.5], ["Ni", "4i", 0, 0.3331, 0], ["Ni", "4j", 0, 0.3349, 0.5], ["Pt", "4l", 0, 0.5, 0.2566], ["Pt", "8n", 0, 0.1679, 0.2518]], "relaxed_in": "r²SCAN", "before_relaxation": {"source": "a calculated one from the Alexandria database", "space_group": "Cmmm", "cell": {"a": 3.857, "b": 11.527, "c": 7.356}, "sites": [["Mn", "2a", 0, 0, 0], ["Ni", "2d", 0, 0, 0.5], ["Ni", "4i", 0, 0.334, 0], ["Ni", "4j", 0, 0.336, 0.5], ["Pt", "4l", 0, 0.5, 0.2516], ["Pt", "8n", 0, 0.1675, 0.251]]}}, "notes_on_the_results": {"notes": ["The relaxed crystal is itself among the listed phases, one from Alexandria."]}, "run_times": {"relaxation_and_ground_state": ["The learned potential PET-OMat, first guess at the structure, which DFT may not use (12 atoms): 12 s on 4 vCPUs (AMD EPYC).", "Our DFT code, r²SCAN single point, 5 runs (12 atoms, spin-polarised): from 15 s (72 k-points) to 34 s (240 k-points, light settings) on 4 vCPUs (AMD EPYC), summing to 2.3 min.", "Our DFT code, r²SCAN single point, 11 runs (spin-polarised): from 12 s (12 atoms, 300 k-points, light settings) to 4.5 min (48 atoms, 150 k-points) on 16 vCPUs (AMD EPYC), summing to 12 min.", "Our DFT code, r²SCAN relaxation, 3 runs (spin-polarised): from 23 s (12 atoms, 240 k-points, 5 steps) to 3.3 min (48 atoms, 80 k-points, 4 steps) on 16 vCPUs (AMD EPYC), summing to 4.8 min.", "Our DFT code, r²SCAN single point with band energies (12 atoms, 540 k-points, bands at 244 k-points, spin-polarised): 40 s on 16 vCPUs (AMD EPYC).", "Our DFT code, r²SCAN single point with density of states (12 atoms, 108 k-points, 864-point k-mesh for the density of states, spin-polarised): 22 s on 16 vCPUs (AMD EPYC).", "Our DFT code, r²SCAN+SOC single point with density of states (12 atoms, 108 k-points, 864-point k-mesh for the density of states): 70 s on 16 vCPUs (AMD EPYC).", "Together these used 5.2 vCPU-hours."]}}